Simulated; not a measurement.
{"formula": "Y2NbRu5B2", "space_group": "P4/mbm", "property": "plasma frequency and Fermi velocity", "method": {"name": "r²SCAN", "program": "The DFT code and BoltzTraP2 26.3.1", "known_error": "In our tests on 28 metals, its plasma frequencies missed the measured ones by 13% in the median and were mostly too high, most of all in the magnets Fe and FeSn, at 1.7 and 2.6 times the measured."}, "notes": ["BoltzTraP2 interpolated the bands from 1260 irreducible k-points. The sums over the Fermi surface are at 300 K, without spin–orbit coupling. The plasma frequency is Drude's, unscreened. All electrons are taken to have one mean free path λ, which isn't calculated. Correlations that make electrons heavier are left out."], "structure": {"cell": {"a": 9.629, "c": 3.114}, "sites": [["Y", "4g", 0.1748, 0.6748, 0], ["Nb", "2a", 0, 0, 0], ["Ru", "2c", 0, 0.5, 0.5], ["Ru", "8j", 0.0709, 0.2178, 0.5], ["B", "4g", 0.3796, 0.8796, 0]], "relaxed_in": "r²SCAN", "starting_structure": "a calculated one from the Alexandria database"}, "values": {"plasma_frequency_eV": 3.67, "rms_fermi_velocity_1e5_m_per_s": 3.57, "resistivity_times_mean_free_path_1e-16_ohm_m2": 14.8, "lowest_plasma_frequency_eV": 2.9, "highest_plasma_frequency_eV": 4.86, "resistivity_times_mean_free_path_along_best_axis_1e-16_ohm_m2": 9.42, "resistivity_times_mean_free_path_along_worst_axis_1e-16_ohm_m2": 20.8}, "ground_state": {"method": "r²SCAN", "program": "dft", "energy_above_hull_meV_per_atom": 0, "magnetic_order": "none"}, "notes_on_the_results": {"notes": ["The plasma frequency is 2.90 eV in the ab plane and 4.86 along c, with a root mean square of 3.67. On their own k-mesh, these sums have 0.59 states per eV and atom at the Fermi level.", "The resistivity times λ is 20.8 × 10⁻¹⁶ Ω m² in the ab plane and 9.42 along c, with a harmonic mean of 14.8."]}, "run_times": {"this_property": ["r²SCAN single point with band energies, 10 runs (20 atoms, 144 k-points): from 10 s (bands at 42 k-points) to 36 s (bands at 630 k-points) on 16 vCPUs (AMD EPYC), summing to 4.4 min.", "BoltzTraP2, band interpolation and Boltzmann transport, 5 runs (20 atoms): from 4 s (12 bands, 42 irreducible k-points) to 14 s (12 bands, 1,260 irreducible k-points) on 4 vCPUs (Intel Xeon), summing to 32 s.", "Together these used 72 vCPU-minutes."]}}